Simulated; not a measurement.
{"formula": "AgMgO2", "space_group": "Cmmm", "property": "surface energy and work function", "of": {"face": "(1 1 0)", "terminations": ["O, with AgMg at 0.58 Å beneath it as cut", "O, with AgMg at 0.94 Å beneath it as cut"]}, "method": {"name": "r²SCAN on a slab", "program": "dft", "known_error": "In our r²SCAN tests, work functions were 0.2 eV too low on average and up to 0.7 (37 faces of 16 crystals), and five elements' mean surface energies within 21% of measurement; compounds' are untested."}, "notes": ["The surface stress is rough: in our test on one face of a metal, it went from 0.8 to 1.9 N/m with the mesh and the thickness.", "The cut breaks 15.9 Mg–O (2.05 to 2.16 Å) and 5.3 Ag–Ag (2.78 Å) bonds per nm², for the two new faces together.", "The slab's two sides differ, so its energy and stress are their means, and any pair of numbers is in the order of the terminations.", "The slab is bare and stoichiometric. A learned potential (PET-OMat) chose its cut and starting positions, from which r²SCAN relaxed it, with its middle held. A reconstruction may have been missed, and no other thickness was tried."], "caution": "The crystal's structure or ground state is in some doubt; see the notes after the results.", "structure": {"cell": {"a": 5.563, "b": 11.341, "c": 2.995}, "sites": [["Ag", "2a", 0, 0, 0], ["Ag", "2b", 0.5, 0, 0], ["Mg", "4f", 0.25, 0.25, 0.5], ["O", "4i", 0, 0.1879, 0], ["O", "4j", 0, 0.383, 0.5]], "relaxed_in": "r²SCAN", "starting_structure": "a calculated one from the Alexandria database", "slab": {"atoms": 24, "thickness_A": 15.0, "surface_cell": {"a": 2.99, "b": 6.32, "gamma": 90.0}}}, "values": {"mean_surface_energy_J_per_m2": 1.06, "work_function_eV": [4.98, 6.04], "mean_tensile_surface_stress_averaged_over_directions_N_per_m": -0.2, "outer_atoms_move_out_from_slab_middle_A": [{"O": 0.05}, {"O": -0.41}]}, "ground_state": {"method": "r²SCAN", "program": "dft", "energy_above_hull_meV_per_atom": 75, "magnetic_order": "none"}, "notes_on_the_results": {"notes": ["The remaining notes are on the crystal's structure and ground state.", "The ground state's bands, in r²SCAN, touch or overlap only slightly, and that functional can close a real gap."]}, "run_times": {"this_property": ["The learned potential PET-OMat, first guess at the structure, which DFT may not use (8 atoms): 15 s on 4 vCPUs (Intel Xeon).", "The learned potential PET-OMat, screening and relaxations of candidate slabs, 3 runs (at most 112 atoms): from 98 s (1 face) to 8.6 min (13 faces) on 16 vCPUs (AMD EPYC), summing to 13 min.", "r²SCAN relaxation in a fixed cell, 3 runs (cell with vacuum): from 55 s (24 atoms, 91 k-points, 7 steps) to 62 s (24 atoms, 78 k-points, 6 steps) on 16 vCPUs, summing to 2.9 min.", "r²SCAN single point, 6 runs: from 9 s (8 atoms, 2,223 k-points) to 75 s (64 atoms, 60 k-points, cell with vacuum) on 16 vCPUs, summing to 3.8 min.", "r²SCAN single point with band energies (64 atoms, 60 k-points, bands at 18 k-points, cell with vacuum): 1.8 min on 16 vCPUs (AMD EPYC).", "Together these used 5.7 vCPU-hours.", "These runs were for 3 cuts of its faces together."]}}